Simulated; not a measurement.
{"formula": "BaAgTeF", "space_group": "P4/nmm", "property": "electric field gradients and quadrupole couplings", "method": {"name": "r²SCAN+rVV10", "program": "dft", "known_error": "In our tests on 74 crystals, 83 quadrupole couplings of various elements lay typically 10% from the measured ones, and within 25% four times in five, though small ones can be far off."}, "notes": ["The gradients are for atoms at rest. Vzz is the tensor's principal value of largest size. A coupling is the size of eQVzz/h, for the isotope's tabulated quadrupole moment Q (Stone, IAEA, INDC(NDS)-0833, 2021).", "Spin–orbit coupling is left out, which can move the gradients at and beside Te. In our tests it moved some heavy elements' by next to nothing, and Bi's in Bi₂Se₃ by over half.", "The remaining notes are on the crystal's structure and ground state.", "r²SCAN+rVV10 puts Cu's and Ag's filled d levels too high, so such a compound's gap is typically 0.6 to 1.1 eV too narrow, and can close.", "With spin–orbit coupling a gap in r²SCAN+rVV10 is usually too narrow, so it needn't be nearer the real one than the gap without."], "values": {"sites": {"Ag": {"Vzz_1e21_V_per_m2": -1.18, "asymmetry": 0.0}, "Ba": {"Vzz_1e21_V_per_m2": 6.14, "asymmetry": 0.0, "Vzz_axis": "along c", "isotope": "137Ba", "quadrupole_coupling_size_MHz": 35.0, "highest_NQR_line_MHz": 17.5}, "Te": {"Vzz_1e21_V_per_m2": 6.62, "asymmetry": 0.0}, "F": {"Vzz_1e21_V_per_m2": -0.37, "asymmetry": 0.0}}}, "structure": {"origin_choice": 2, "cell": {"a": 4.529, "c": 9.545}, "sites": [["Ag", "2a", 0.75, 0.25, 0], ["Ba", "2c", 0.25, 0.25, 0.3538], ["Te", "2c", 0.25, 0.25, 0.8129], ["F", "2b", 0.75, 0.25, 0.5]], "relaxed_in": "r²SCAN+rVV10", "starting_structure": "a calculated one from the Materials Project"}, "ground_state": {"method": "r²SCAN+rVV10", "program": "dft", "energy_above_hull_meV_per_atom": 0, "magnetic_order": "none"}, "run_times": {"this_property": ["r²SCAN+rVV10 single point with electric field gradients (8 atoms, 192 k-points): 9 s on 4 vCPUs (AMD EPYC)."]}}